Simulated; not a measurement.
{"formula": "Sc2InS", "space_group": "R-3m", "property": "pair of antisites", "of": {"defect": "In and Sc on each other's sites", "charge": 0}, "method": {"name": "r²SCAN supercell, relaxed in a fixed cell", "program": "dft", "known_error": "It wasn't checked against measurement; in our tests larger cells changed it by up to 0.52 eV, and may change it by more where the two atoms aren't neighbours or leave their sites."}, "notes": ["Two nearby atoms of unlike elements, from among In and Sc, were exchanged in a supercell of 48 atoms that repeats every 10.6 Å, and all atoms were relaxed in the fixed cell."], "caution": "Some of these results are doubtful; see the notes after them.", "values": {"energy_to_exchange_two_nearby_atoms_eV": 3.45}, "structure": {"cell": {"a": 3.573, "c": 22.65}, "sites": [["Sc", "6c", 0, 0, 0.2326], ["In", "3a", 0, 0, 0], ["S", "3b", 0, 0, 0.5]], "relaxed_in": "r²SCAN", "starting_structure": "a calculated one from the Alexandria database"}, "ground_state": {"method": "r²SCAN", "program": "dft", "energy_above_hull_meV_per_atom": 23, "magnetic_order": "none"}, "notes_on_the_results": {"notes": ["The pair is In–Sc (3.08 Å), whose exchange takes 3.45 eV.", "The mean distance to the atoms that were nearest to each site goes from 3.08 to 3.09 Å with Sc on In's site (5 Sc and 1 In, which end at 2.86 to 3.20 Å) and from 2.55 to 3.05 Å with In on Sc's site (3 S). The distances that shorten by 0.4 Å or more, to under 3.6 Å, are 2 In–Sc from 3.57 to 3.14 Å.", "The exchanged atoms' moments: Sc +0.5 μB, against +0.0 on its own site. Each is counted in a sphere whose size follows the atom's shortest bond, so part of a change can come from that. It has a moment of 1.70 μB.", "One In lies 5.9 Å away, about as far as the supercell reaches, yet its bond to one In, which is 5.3 Å from the defect, goes from 3.57 to 3.82 Å. So the distortion may be that of the defect and its copies together, and a lone one's may differ. A learned potential (PET-OMat) gave DFT its first guess, and found no other low minimum by pushing the atoms around this pair, leaving aside any in which it goes back."]}, "run_times": {"this_property": ["The learned potential PET-OMat, relaxations of a supercell with an antisite pair (48 atoms, 1 defect position): 33 s on 16 vCPUs (AMD EPYC).", "r²SCAN relaxation in a fixed cell, 3 runs (48 atoms, 16 k-points, 5 steps): from 40 s to 3.1 min (spin-polarised) on 16 vCPUs, summing to 4.6 min.", "r²SCAN single point, 4 runs: from 5 s (4 atoms, 192 k-points) to 7.5 min (48 atoms, 16 k-points, spin-polarised) on 4 vCPUs, summing to 12 min.", "r²SCAN single point, 2 runs (48 atoms, spin-polarised): 89 s (16 k-points) and 9.7 min (160 k-points) on 16 vCPUs (AMD EPYC).", "Together these used 5.2 vCPU-hours.", "Its runs, timed or not, include those on the perfect crystal."]}}